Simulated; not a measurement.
{"formula": "AgSi23", "space_group": "Pm-3n", "property": "orbital make-up of the electronic states", "method": {"name": "r²SCAN, with Löwdin's projections of the states", "program": "our DFT code", "known_error": "In our tests on 61 crystals, our DFT code and VASP agreed within 0.05 eV on a centre and 1 point on a share nine times in ten, but another choice of orbitals often changes a share by 10 to 60% of itself, and typically moves a centre by 0.1 eV, or by 0.3 for an early metal's d and 0.7 for a metal's p."}, "notes": ["Our DFT code projects the states on free atoms' orbitals, made orthogonal by Löwdin's method, and our own script averages over energy, so counts and shares are approximate.", "A shell's centre is the mean energy of the middle 80% of its filled states, over all its element's atoms, and its marks are the means around their 10% and 90% points. Its count includes its share of the bonds, so a formally empty shell has one too.", "Energies are from the Fermi level, and states are counted down to −12 eV, or −17 for Si 3p. A shell may have gaps between its marks, so its centre is a mean and needn't be a level. Weight in a distant band can pull a mark far out, and the centre too.", "Densities of states are of both spins, and are converged to about 5%, except beside narrow peaks and in dips. Those at the Fermi level are averaged over about 0.1 eV, so beside a steep edge they take in its tail."], "caution": "Some of these results are doubtful; see the notes after them.", "values": {"filled_shells": {"Ag 4d": {"electrons_per_atom": 9.9, "centre_eV": -4.56, "lower_mark_eV": -5.1, "upper_mark_eV": -3.6}, "Si 3p": {"electrons_per_atom": 2.8, "centre_eV": -3.9, "lower_mark_eV": -8.9, "upper_mark_eV": -1.5}}, "states_at_the_fermi_level_per_eV_per_atom": 0.11, "mean_states_per_eV_per_atom_in_ranges_from_the_fermi_level": {"−1.5 to 0 eV": 0.17, "−0.3 to 0 eV": 0.077, "0 to 0.3 eV": 0.13, "0 to 1.5 eV": 0.21}, "shares_at_the_fermi_level_percent": {"Si 3p": 50, "the rest": 50}, "states_at_the_fermi_level_per_eV_per_atom_of_its_element": {"Ag 4d": 0.013, "Si 3p": 0.055}}, "structure": {"cell": {"a": 10.19}, "sites": [["Ag", "2a", 0, 0, 0], ["Si", "6c", 0.25, 0, 0.5], ["Si", "16i", 0.1828, 0.1828, 0.1828], ["Si", "24k", 0, 0.3083, 0.1169]], "relaxed_in": "r²SCAN", "starting_structure": "a calculated one from the Alexandria database"}, "ground_state": {"method": "r²SCAN", "program": "our DFT code", "energy_above_hull_meV_per_atom": 136, "magnetic_order": "none"}, "notes_on_the_results": {"notes": ["Within 1.5 eV of the Fermi level the density of states, per eV and atom and averaged over about 0.1 eV, is highest (0.73) at the lower end of that range. Unaveraged, it is under 0.002, as in a gap or a very light band, from about −0.98 to −0.58 eV.", "The rest of the states lies in shells that aren't named, such as most elements' outer s, or in no orbital, as between the atoms. At the Fermi level it is so large that the named shells are a poor description. Most metals' empty p shells aren't projected on, so their neighbours' counts and shares take in part of that weight.", "The remaining notes are on the crystal's structure and ground state.", "The ground state's Fermi level lies about 0.5 eV above a gap of about 0.4 eV, with 2 electrons between them for every 48 atoms."]}, "run_times": {"this_property": ["Our DFT code, r²SCAN single point with density of states (48 atoms, 4×4×4 k-mesh, 7×7×7 k-mesh for the density of states): 80 s on 16 vCPUs (Intel Xeon)."]}}